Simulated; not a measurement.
{"formula": "Y2CoC", "space_group": "Immm", "property": "electric field gradients and quadrupole couplings", "method": {"name": "r²SCAN+rVV10", "program": "dft", "known_error": "In our tests on 74 crystals, none a known magnet or with a U, 83 quadrupole couplings lay typically 10% from the measured ones, but small ones can be far off, and in four salts with nearly degenerate d orbitals Fe's Mössbauer splittings were mostly 1.6 to 3 times too large."}, "notes": ["The gradients are for atoms at rest. Vzz is the tensor's principal value of largest size. A coupling is the size of eQVzz/h, for the isotope's tabulated quadrupole moment Q (Stone, IAEA, INDC(NDS)-0833, 2021).", "The gradients are those of the magnetic state, whose order, uneven filling of the orbitals or slight distortion can give a site a gradient or an asymmetry that the structure's symmetry forbids. Where it makes a site's atoms differ, the largest is given. An NQR line leaves out the hyperfine field of that order, which would split it.", "The remaining notes are on the crystal's structure and ground state.", "r²SCAN puts the magnetic metals Cr, Fe and Co too low in energy beside many of their compounds, so one that has been made can seem unstable, most of all where that element is among its competing phases.", "A non-collinear magnetic order, of which none was calculated, may be lower.", "r²SCAN+rVV10 can give a metal moments that are too large, or that the real one lacks, and can choose the wrong order."], "caution": "Some of these results are doubtful; see the notes after them.", "values": {"sites": {"Y": {"Vzz_1e21_V_per_m2": 5.82, "asymmetry": 0.55}, "Co": {"Vzz_1e21_V_per_m2": -14.6, "asymmetry": 0.28, "Vzz_axis": "along b (towards a neighbouring C)", "isotope": "59Co", "quadrupole_coupling_size_MHz": 149, "highest_NQR_line_MHz": 31.6}, "C": {"Vzz_1e21_V_per_m2": -2.2, "asymmetry": 0.12}}}, "structure": {"cell": {"a": 3.523, "b": 3.643, "c": 12.623}, "sites": [["Y", "4i", 0, 0, 0.3661], ["Co", "2a", 0, 0, 0], ["C", "2d", 0.5, 0, 0.5]], "relaxed_in": "r²SCAN+rVV10", "starting_structure": "a calculated one from the Alexandria database"}, "ground_state": {"method": "r²SCAN+rVV10", "program": "dft", "energy_above_hull_meV_per_atom": 48, "magnetic_order": "antiferromagnetic"}, "notes_on_the_results": {"notes": ["By Löwdin's projections, Co's d orbitals hold 7.69 electrons, and dxy + dx²−y² − (dxz + dyz)/2 − dz² is +0.21, with z along the axis of Vzz. These counts move charge from anions to cations, so they compare only between sites with like neighbours, and to about 0.03 electron. A positive imbalance makes Vzz more positive, but uneven p orbitals, which aren't counted, often outweigh it.", "At Y and C, a coarser mesh of k-points may change the gradient by up to a quarter, or by 0.04 × 10²¹ V/m² where it is small."]}, "run_times": {"this_property": ["r²SCAN+rVV10 single point with electric field gradients, 2 runs (8 atoms, spin-polarised): 38 s (1,200 k-points) and 64 s (2,520 k-points) on 16 vCPUs (AMD EPYC).", "r²SCAN+rVV10 single point (8 atoms, 540 k-points, spin-polarised): 28 s on 16 vCPUs (AMD EPYC).", "Together these used 35 vCPU-minutes."]}}